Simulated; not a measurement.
{"formula": "C14H13N3O7Zn", "space_group": "P-1", "property": "electric field gradients and quadrupole couplings", "method": {"name": "r²SCAN+rVV10", "program": "dft", "known_error": "In our tests on 74 crystals, 83 quadrupole couplings of various elements lay typically 10% from the measured ones, and within 25% four times in five, though small ones can be far off."}, "notes": ["The gradients are for atoms at rest. Vzz is the tensor's principal value of largest size. A coupling is the size of eQVzz/h, for the isotope's tabulated quadrupole moment Q (Stone, IAEA, INDC(NDS)-0833, 2021). A site's number counts its element's sites in the structure's order.", "Our tests had no ²H, and no ¹⁴N in a molecule. Where water or a CH₃, NH₃ or NH₄ group turns, a measured coupling is an average, and can be far smaller.", "The remaining notes are on the crystal's structure and ground state.", "In a crystal of molecules, the gap in r²SCAN+rVV10 was typically 35 to 45% narrower than by G₀W₀ in our tests."], "caution": "Some of these results are doubtful; see the notes after them.", "structure": {"cell": {"a": 8.052, "b": 8.383, "c": 11.431, "alpha": 98.52, "beta": 93.7, "gamma": 105.79}, "sites": [["N", "2i", 0.0199, 0.3152, 0.2498], ["N", "2i", 0.1691, 0.9524, 0.6708], ["N", "2i", 0.338, 0.6392, 0.5204], ["H", "2i", 0.0007, 0.6909, 0.4201], ["H", "2i", 0.1129, 0.105, 0.989], ["H", "2i", 0.2018, 0.902, 0.0263], ["H", "2i", 0.2025, 0.9424, 0.358], ["H", "2i", 0.2071, 0.2831, 0.3727], ["H", "2i", 0.1995, 0.1728, 0.2288], ["H", "2i", 0.2454, 0.4631, 0.2032], ["H", "2i", 0.2894, 0.6854, 0.1184], ["H", "2i", 0.315, 0.3232, 0.581], ["H", "2i", 0.4129, 0.0883, 0.6394], ["H", "2i", 0.4131, 0.4992, 0.8348], ["H", "2i", 0.4283, 1.0104, 0.8854], ["H", "2i", 0.4722, 0.8463, 0.9118], ["Zn", "2i", 0.236, 0.7462, 0.7219], ["C", "2i", -0.0006, 0.0565, 0.3283], ["C", "2i", 0.0356, 0.5601, 0.1565], ["C", "2i", 0.0464, 0.2085, 0.606], ["C", "2i", 0.0651, 0.9299, 0.3602], ["C", "2i", 0.0678, 0.1965, 0.9482], ["C", "2i", 0.1056, 0.8075, 0.0603], ["C", "2i", 0.1058, 0.4411, 0.2058], ["C", "2i", 0.1176, 0.2107, 0.2944], ["C", "2i", 0.1432, 0.4442, 0.8505], ["C", "2i", 0.1548, 0.6858, 0.1121], ["C", "2i", 0.1916, 0.3186, 0.9052], ["C", "2i", 0.2218, 0.2176, 0.6058], ["C", "2i", 0.2778, 0.0873, 0.6386], ["C", "2i", 0.3719, 0.3122, 0.9135], ["O", "2i", 0.1818, 0.5793, 0.5386], ["O", "2i", 0.2608, 0.5549, 0.8086], ["O", "2i", 0.3919, 0.5979, 0.426], ["O", "2i", 0.4203, 0.2047, 0.9593], ["O", "2i", 0.4351, 0.8995, 0.8486], ["O", "2i", 0.4367, 0.7457, 0.6055], ["O", "2i", 0.4836, 0.426, 0.8682]], "relaxed_in": "r²SCAN+rVV10", "starting_structure": "a measured one from the Crystallography Open Database"}, "values": {"sites": {"N1": {"Vzz_1e21_V_per_m2": -5.66, "asymmetry": 0.37, "Vzz_axis": "at 50° to its shortest bond (to C)", "isotope": "14N", "quadrupole_coupling_size_MHz": 2.8, "highest_NQR_line_MHz": 2.36}, "N2": {"Vzz_1e21_V_per_m2": -6.69, "asymmetry": 0.05, "Vzz_axis": "at 60° to its shortest bond (to C)", "isotope": "14N", "quadrupole_coupling_size_MHz": 3.3, "highest_NQR_line_MHz": 2.52}, "N3": {"Vzz_1e21_V_per_m2": 0.36, "asymmetry": 0.07, "Vzz_axis": "at 77° to its shortest bond (to O)", "isotope": "14N", "quadrupole_coupling_size_MHz": 0.178, "highest_NQR_line_MHz": 0.137}, "H1": {"Vzz_1e21_V_per_m2": 2.72, "asymmetry": 0.03, "isotope": "2H", "quadrupole_coupling_size_MHz": 0.188, "highest_NQR_line_MHz": 0.142}, "H2": {"Vzz_1e21_V_per_m2": 2.9, "asymmetry": 0.04, "isotope": "2H", "quadrupole_coupling_size_MHz": 0.2, "highest_NQR_line_MHz": 0.152}, "H3": {"Vzz_1e21_V_per_m2": 2.9, "asymmetry": 0.09, "isotope": "2H", "quadrupole_coupling_size_MHz": 0.201, "highest_NQR_line_MHz": 0.155}, "H4": {"Vzz_1e21_V_per_m2": 2.86, "asymmetry": 0.07, "isotope": "2H", "quadrupole_coupling_size_MHz": 0.197, "highest_NQR_line_MHz": 0.151}, "H5": {"Vzz_1e21_V_per_m2": 2.6, "asymmetry": 0.05, "isotope": "2H", "quadrupole_coupling_size_MHz": 0.179, "highest_NQR_line_MHz": 0.137}, "H6": {"Vzz_1e21_V_per_m2": 2.63, "asymmetry": 0.08, "isotope": "2H", "quadrupole_coupling_size_MHz": 0.182, "highest_NQR_line_MHz": 0.14}, "H7": {"Vzz_1e21_V_per_m2": 2.61, "asymmetry": 0.09, "isotope": "2H", "quadrupole_coupling_size_MHz": 0.18, "highest_NQR_line_MHz": 0.139}, "H8": {"Vzz_1e21_V_per_m2": 2.76, "asymmetry": 0.05, "isotope": "2H", "quadrupole_coupling_size_MHz": 0.191, "highest_NQR_line_MHz": 0.146}, "H9": {"Vzz_1e21_V_per_m2": 2.85, "asymmetry": 0.04, "isotope": "2H", "quadrupole_coupling_size_MHz": 0.197, "highest_NQR_line_MHz": 0.15}, "H10": {"Vzz_1e21_V_per_m2": 2.82, "asymmetry": 0.07, "isotope": "2H", "quadrupole_coupling_size_MHz": 0.195, "highest_NQR_line_MHz": 0.149}, "H11": {"Vzz_1e21_V_per_m2": 1.66, "asymmetry": 0.32, "isotope": "2H", "quadrupole_coupling_size_MHz": 0.115, "highest_NQR_line_MHz": 0.095}, "H12": {"Vzz_1e21_V_per_m2": 3.48, "asymmetry": 0.15, "isotope": "2H", "quadrupole_coupling_size_MHz": 0.24, "highest_NQR_line_MHz": 0.189}, "H13": {"Vzz_1e21_V_per_m2": 3.67, "asymmetry": 0.14, "isotope": "2H", "quadrupole_coupling_size_MHz": 0.254, "highest_NQR_line_MHz": 0.199}, "Zn": {"Vzz_1e21_V_per_m2": 6.06, "asymmetry": 0.16, "isotope": "67Zn", "quadrupole_coupling_size_MHz": 17.9, "highest_NQR_line_MHz": 5.33}, "C1": {"Vzz_1e21_V_per_m2": 2.92, "asymmetry": 0.72}, "C2": {"Vzz_1e21_V_per_m2": 1.48, "asymmetry": 0.59}, "C3": {"Vzz_1e21_V_per_m2": 4.16, "asymmetry": 0.06}, "C4": {"Vzz_1e21_V_per_m2": 2.68, "asymmetry": 0.2}, "C5": {"Vzz_1e21_V_per_m2": 3.75, "asymmetry": 0.15}, "C6": {"Vzz_1e21_V_per_m2": 2.18, "asymmetry": 0.18}, "C7": {"Vzz_1e21_V_per_m2": 4.07, "asymmetry": 0.23}, "C8": {"Vzz_1e21_V_per_m2": 2.27, "asymmetry": 0.41}, "C9": {"Vzz_1e21_V_per_m2": -3.08, "asymmetry": 0.89}, "C10": {"Vzz_1e21_V_per_m2": 4.06, "asymmetry": 0.15}, "C11": {"Vzz_1e21_V_per_m2": -1.07, "asymmetry": 0.77}, "C12": {"Vzz_1e21_V_per_m2": 3.17, "asymmetry": 0.12}, "C13": {"Vzz_1e21_V_per_m2": 2.85, "asymmetry": 0.95}, "C14": {"Vzz_1e21_V_per_m2": 3.65, "asymmetry": 0.73}, "O1": {"Vzz_1e21_V_per_m2": 21.4, "asymmetry": 0.68, "isotope": "17O", "quadrupole_coupling_size_MHz": 13.2, "highest_NQR_line_MHz": 3.69}, "O2": {"Vzz_1e21_V_per_m2": 12.6, "asymmetry": 0.44, "isotope": "17O", "quadrupole_coupling_size_MHz": 7.78, "highest_NQR_line_MHz": 2.26}, "O3": {"Vzz_1e21_V_per_m2": -21.1, "asymmetry": 0.95, "isotope": "17O", "quadrupole_coupling_size_MHz": 13.1, "highest_NQR_line_MHz": 3.48}, "O4": {"Vzz_1e21_V_per_m2": -14.2, "asymmetry": 0.47, "isotope": "17O", "quadrupole_coupling_size_MHz": 8.78, "highest_NQR_line_MHz": 2.53}, "O5": {"Vzz_1e21_V_per_m2": -13.9, "asymmetry": 0.72, "isotope": "17O", "quadrupole_coupling_size_MHz": 8.63, "highest_NQR_line_MHz": 2.39}, "O6": {"Vzz_1e21_V_per_m2": 21.7, "asymmetry": 0.55, "isotope": "17O", "quadrupole_coupling_size_MHz": 13.4, "highest_NQR_line_MHz": 3.83}, "O7": {"Vzz_1e21_V_per_m2": 11.3, "asymmetry": 0.07, "isotope": "17O", "quadrupole_coupling_size_MHz": 7.01, "highest_NQR_line_MHz": 2.1}}}, "ground_state": {"method": "r²SCAN+rVV10", "program": "dft", "energy_above_hull_meV_per_atom": 296, "magnetic_order": "none"}, "notes_on_the_results": {"notes": ["By Löwdin's projections, N1's p orbital along the axis of Vzz holds 1.56 electrons, and the two across it 1.23 each on average; N2's p orbital along the axis of Vzz holds 1.59 electrons, and the two across it 1.21 each on average; N3's p orbital along the axis of Vzz holds 0.98 electrons, and the two across it 1.07 each on average. These counts move charge from anions to cations, so they compare only between sites with like neighbours, and to about 0.03 electron. In our tests such counts followed large changes of a gradient, but not always those of about 10%.", "Where the asymmetry is near 1, Vzz's sign and axis say little.", "The remaining notes are on the crystal's structure and ground state.", "Its volume ends 7% smaller than in the measured structure from which it began. The calculation leaves out thermal and zero-point expansion."]}, "run_times": {"this_property": ["r²SCAN+rVV10 single point with electric field gradients (76 atoms, 60 k-points): 58 s on 16 vCPUs (Intel Xeon).", "r²SCAN+rVV10 single point (76 atoms, 60 k-points): 57 s on 16 vCPUs (Intel Xeon).", "Together these used 31 vCPU-minutes."]}}